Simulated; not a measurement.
{"formula": "Ta2O5", "space_group": "C2/c", "property": "point defect", "of": {"defect": "Ga on Ta's site"}, "method": {"name": "r²SCAN supercell at one k-point, searched from several starting structures in PBEsol, corrected for its size, and set against HSE06's band edges, with the energies of the states that are stable or nearly so from a larger supercell of 168 atoms", "program": "VASP 6.6.1, with our DFT code for the band edges and the permittivity, and pydefect 0.10.1 for the correction", "known_error": "This sort of defect wasn't checked systematically, but donors' levels deeper than 0.1 eV were 0.4 eV from measured ones on average, and anion vacancies' 0.6 eV; formation energies were 0.5 eV off for Schottky and Frenkel pairs, nearly all in halides, and a like calculation of neutral oxygen vacancies was 0.8 eV off; those tests had no larger supercell."}, "notes": ["Charges from 0 to −2 were calculated, in a supercell of 70 atoms whose images lie 9.7 Å apart. There, at one mean-value k-point, away from Γ, VASP relaxed 28 defect structures with PBEsol, and then, with r²SCAN, the best at each charge that the defect held. A relaxation stops, often at its first step in the second functional, once it is predicted to gain under 4 meV more in the first or 8 meV in the second, and that gain is counted. One that runs out of steps may have up to 50 meV left. The size correction (after Kumagai and Oba) uses a static permittivity of 20 to 47 by axis.", "This Ga has no valence electron left to give once the defect's charge is −2, so at 0 the further holes are on the host's atoms. Only the nearest neighbours are listed, so longer bonds may be left out. In such a compound of Ta, HSE06's gap may be too wide as well as too narrow, and the levels' depths err with it. The edges' error also passes into the formation energies of charged states, and of those with a shallow or localised carrier.", "The remaining notes are on the crystal's structure and ground state.", "In a wide-gap oxide of Ti, V, Nb, Ta, Mo or W, the gap in r²SCAN is typically 0 to 15% below the measured edge of absorption, by our tests."], "caution": "Some of these results are doubtful; see the notes after them.", "structure": {"cell": {"a": 12.82, "b": 4.867, "c": 5.534, "beta": 103.83}, "sites": [["Ta", "8f", 0.1403, 0.2463, 0.2653], ["O", "4e", 0, 0.1032, 0.25], ["O", "8f", 0.1103, 0.4452, 0.975], ["O", "8f", 0.2049, 0.0707, 0.6276]], "relaxed_in": "r²SCAN", "starting_structure": "a calculated one from the Open Quantum Materials Database"}, "values": {"host_band_gap_eV": 4.69, "stable_charges": [0, -1, -2], "further_charges_may_be_stable": true, "transition_levels": [{"charges": "0/-1", "above_valence_band_eV": 0.85, "below_conduction_band_eV": 3.84}, {"charges": "-1/-2", "above_valence_band_eV": 1.23, "below_conduction_band_eV": 3.46}], "formation_energy_with_fermi_level_at_valence_band_top_eV": {"0": 4.01, "-1": 4.86, "-2": 6.09}, "formation_energy_with_fermi_level_in_mid_gap_eV": 1.4, "growth_for_these_energies": {"favours_the_defect": "most", "chemical_potentials_from_elements_at_0_K_eV": {"Ga": -3.66, "Ta": -8.07}, "in_equilibrium_with": ["O₂ gas at 1000 K and 1 bar", "solid GaTaO₄ (structure by analogy)"]}, "unpaired_electrons": {"0": 0, "-1": 1, "-2": 0}, "capture_of_a_carrier": {"charge_before": -1, "captures": "electron", "zero_phonon_line_eV": 3.46, "relaxation_energy_eV": 1.44, "mean_phonon_energy_meV": 53, "huang_rhys_factor": 27.5, "classical_barrier_to_nonradiative_capture_eV": 0.7, "emission_peak_if_radiative_eV": 2.02, "emission_width_at_300_K_eV": 0.74}}, "ground_state": {"method": "r²SCAN", "program": "our DFT code", "energy_above_hull_meV_per_atom": 0, "magnetic_order": "none"}, "notes_on_the_results": {"notes": ["Aligned by the mean electrostatic potential, HSE06's valence-band top lies 0.72 eV below r²SCAN's, and its conduction-band bottom 0.33 eV above r²SCAN's, whose gap is 3.64 eV with the supercell's settings. These values leave out spin–orbit coupling, which narrows the ground state's gap by 0.04 eV. Unless it is said below, a deep level stays put while those edges move, so its depth changes by that edge's shift.", "With r²SCAN, VASP also relaxed the states that are stable or nearly so in a larger supercell, of 168 atoms whose images lie 12.8 Å apart, and corrected them likewise. That changed their energies by +0.04 eV at 0, +0.06 eV at −1 and +0.11 eV at −2. The results include those changes, while the structures, the relaxation that follows a capture and any other state's energy are the first cell's. Counting from the valence-band top, the first cell alone gave (0/−1) at 0.83 eV; (−1/−2) at 1.18 eV. A still larger cell might move the formation energy by up to as much again, either way.", "At a charge of −2, it has 6 O at 1.90 to 2.10 Å, where Ta had 6 O at 1.84 to 2.15 Å. At a charge of −1, with one unpaired electron and 71% of the atoms' spin on one O, it has 6 O at 1.92 to 2.10 Å, where Ta had 6 O at 1.84 to 2.15 Å. At a charge of 0, it has 6 O at 1.85 to 2.19 Å, where Ta had 6 O at 1.84 to 2.15 Å, and one O atom has moved 0.7 Å off its site, and two O have formed a bond of 1.52 Å.", "At a charge of −1 the defect can capture an electron from the conduction-band bottom, which frees 3.46 eV. The atoms then move, by 3.4 amu^½ Å in mass-weighted distance, and give 1.44 eV to phonons, so the emission peaks at 2.02 eV. Of that relaxation, 0.37 eV is the correction for the cell's size, mostly for the ions' polarisation beyond it. The motion and its forces are only those within the cell. By the forces that set off that motion, the phonons' mean energy is 53 meV, and so the Huang–Rhys factor is 27. That makes the band 0.65 eV wide at half its height in the cold, and 0.74 eV at 300 K. The two states' parabolas cross 0.70 eV up, which is the classical barrier to capture without light. Any error in HSE06's gap passes into these energies. Stiff modes rule the phonons' mean energy, so the Huang–Rhys factor is a lower bound. In our tests in GaN, this method's emission peaks were 0.15 to 0.9 eV too low.", "No run was made at a positive charge, since the search stops where PBEsol shows no level of the defect's own for more holes, so such a state isn't ruled out.", "O₂ is taken as no richer than at 1000 K and 1 bar, and all else is at 0 K. With the Fermi level less than 1.65 eV below the conduction-band bottom its energy is below zero, so it would form until it had pushed the Fermi level back.", "The functionals r²SCAN and HSE06 agree that this defect can turn negative (an acceptor level), and that it is stable at a charge of 0, −1 and −2. A level counts here however deep it is, and needn't dope the crystal. Further charges may be stable in each. Of the levels that can be compared, (0/−1) differs most: r²SCAN and HSE06 put it 18% and 23% of the way up their gaps, and differ by 5% of the gap. These results aren't independent: the hybrid starts from r²SCAN's structures and spins and tries no other charge, and r²SCAN takes HSE06's band edges. The defect wasn't calculated in DD-RSH-CAM.", "Across a series of dopants on Ta's site in this crystal, r²SCAN, HSE06 and DD-RSH-CAM mostly agree on the trend of the levels that all three give as values. Among 12 dopants, 37 pairs of those levels have the same charges and lie at least 5% of the gap apart in some functional, and all three put 31 of these pairs in the same order. That leaves out any level that one of them doesn't settle, on which they may agree less. On whether a dopant can turn positive, negative, both or neither anywhere in the gap, they agree for 11 of the 12 whose stable charges all three give."]}, "run_times": {"this_property": ["Our DFT code, r²SCAN single point (14 atoms, 60 k-points): 4 s on 4 vCPUs (AMD EPYC).", "Our DFT code, HSE06 single point with band energies (14 atoms, 36 k-points, bands at 7 k-points): 61 s on 16 vCPUs (AMD EPYC).", "Our DFT code, r²SCAN single point with band energies (14 atoms, 120 k-points, bands at 4 k-points): 8 s on 4 vCPUs (AMD EPYC).", "Our DFT code, r²SCAN DFPT Γ-point phonons, permittivity and Born charges with their ground state (14 atoms, 60 k-points, further k-points of its own for the field's response): 23 s on 16 vCPUs (AMD EPYC).", "pydefect, finite-size charge corrections, 13 runs: 2 to 4 s each on 4 vCPUs, summing to 31 s.", "Its runs, timed or not, include those on the perfect crystal, and any on an element, but not those behind its hull of competing phases."]}}